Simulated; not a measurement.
{"formula": "Ti4Nb4Mo3", "space_group": "C2/m", "property": "optical response and colour of a metal", "method": {"name": "r²SCAN", "program": "dft", "known_error": "In our tests on 21 metals, its reflectance near 633 nm missed the measured one by 4 percentage points in the median, but by 19 to 28 in copper, TiN and AuAl₂, and in an earlier test by 38 in VN."}, "notes": ["The spectrum is that of independent particles, without local fields or spin–orbit coupling. The free electrons' damping isn't calculated, but taken as 0.1 eV. The transitions between bands are smeared by 0.1 eV, and their lifetimes, which would smooth peaks and dips, are left out.", "A reflectance is a flat surface's at normal incidence, and the colour is that of its mirror reflection in daylight. They and ε are means over polarisations. The film is free-standing and has that mean ε, and the sunlight is AM1.5G. The sphere is far smaller than the wavelength, and a value for a range is a mean over photon energy.", "The lowest plasmon is taken as the first energy at which ε₁ rises through zero with an ε₂ under 2, or under 5 if that zero is sharp. The strongest peak of energy loss can lie far higher. Over 8 eV ε₁ often grazes zero, so the plasmon can be many eV wide, and another zero could have counted. Its energy hasn't been tested against measurement."], "structure": {"cell": {"a": 28.674, "b": 4.542, "c": 2.856, "beta": 92.63}, "sites": [["Ti", "4i", 0.0902, 0, 0.7403], ["Ti", "4i", 0.2761, 0, 0.1924], ["Nb", "4i", 0.18, 0, 0.3881], ["Nb", "4i", 0.454, 0, 0.6738], ["Mo", "2a", 0, 0, 0], ["Mo", "4i", 0.3646, 0, 0.9145]], "relaxed_in": "r²SCAN", "starting_structure": "a calculated one from the Alexandria database"}, "values": {"unscreened_plasma_energy_of_free_electrons_eV": 3.97, "least_unscreened_plasma_energy_over_polarisations_eV": 3.2, "polarisation_of_plasmon_and_onset": "in the direction in which the crystal conducts best", "lowest_plasmon_eV": 10.53, "interband_onset_eV": null, "reflectance_percent": {"450 nm": 54, "550 nm": 56, "633 nm": 60, "650 nm": 61}, "permittivity_at_633_nm": {"ε1": -4.5, "ε2": 22}, "interband_ε2": {"0.5 eV": 156, "0.75 eV": 76, "1 eV": 48, "1.25 eV": 37, "1.5 eV": 30, "2 eV": 22, "3 eV": 20, "5 eV": 14}, "plasmonic_quality_−ε1/ε2_at_633_nm": 0.2, "colour_CIELAB": {"L*": 80, "a*": 2, "b*": 2, "C*": 3}, "sunlight_absorbed_by_an_opaque_piece_percent": 34, "daylight_through_a_10_nm_film_percent": 21, "width_of_hyperbolic_range_eV": 0.0, "absorption_of_a_small_sphere_in_water_um2_per_um3": {"400 to 700 nm": 12, "700 to 1350 nm": 3.8}, "mean_interband_ε2_from_800_to_2500_nm": 60}, "ground_state": {"method": "r²SCAN", "program": "dft", "energy_above_hull_meV_per_atom": 39, "magnetic_order": "none"}, "notes_on_the_results": {"notes": ["The free electrons' plasma energy is 3.97 eV (4.8 along c, 3.8 along b and 3.2 perpendicular to the bc plane). The plasmon is given for light polarised in the direction in which the crystal conducts best. That polarisation's ε₁ first rises through zero at 2.77 eV, but with an ε₂ of 18 that is too damped to count as a plasmon. The lowest zero that is sharp, or has little loss, is the plasmon at 10.53 eV.", "For light polarised in the direction in which the crystal conducts best, the ε₂ of the transitions between bands is already over 1 at 0.3 eV, the lowest energy that is looked at, so no onset is given. A clear window, in which it stays under 1 just above the plasmon, is looked for only where the plasmon lies under 5 eV.", "The absorption of a small sphere of it in water has no strong, clear peak between 0.5 and 5 eV, but rises to 31 μm² per μm³ by 5 eV. The sphere's plasmon needs ε₁ near −3.5 and a small ε₂.", "From 3.11 eV to 3.97 eV, ε₁ is negative for one polarisation and positive for another, and that is the widest of several such stretches. But to count as hyperbolic it has to be larger in size than ε₂ in both, and no such range is 0.05 eV wide. Within that stretch it comes nearest at 3.52 eV, where ε is −1.7 + 17i at 8° from c and 1.3 + 19i along b."]}, "run_times": {"this_property": ["r²SCAN single point with independent-particle optics (11 atoms, 320 k-points, 160-point k-mesh for the optics, 185 bands, k·p interpolation between the k-points): 55 s on 16 vCPUs (AMD EPYC)."]}}